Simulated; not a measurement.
{"material": "amorphous In₈₄Sn₁₆ oxide", "nominal_atomic_percent": {"In": 32.56, "O": 61.24, "Sn": 6.2}, "how_its_cells_were_made": "The learned potential PET-MAD-S 1.6 cooled 6 melts of about 98 atoms (starting temperature 3100 to 3500 K) at 77 to 700 K/ps, with its pressure corrected to DFT's, to 45% of their starting temperature, and then to 300 K in a few ps. VASP, in r²SCAN+rVV10 without spin, then relaxed each glass's atoms and volume at 0 K. Springs kept the hot anions from pairing. So fast a quench leaves more disorder than a real glass has, and the composition may really crystallise or unmix.", "cell": "Number 4 of 4. One cell's values scatter about the glass's.", "atoms_in_the_cell": {"In": 32, "O": 60, "Sn": 6}, "structure": {"method": "A learned potential's quench, last relaxed in r²SCAN+rVV10 by our DFT code.", "cubic_cell_side_angstrom": 10.986, "positions_angstrom": {"In": [[1.97, 4.93, 6.11], [1.48, 5.35, 9.37], [10.64, 2.6, 3.66], [0.13, 10.47, 1.87], [5.49, 8.32, 6.24], [3.73, 10.45, 0.62], [7.73, 4.9, 10.15], [2.58, 2.38, 8.17], [10.82, 8.08, 6.89], [4.51, 6.68, 0.49], [7.77, 6.27, 7.32], [1.95, 7.62, 4.31], [5.06, 8.78, 3.07], [5.02, 10.84, 8.93], [6.76, 8.07, 9.71], [2.44, 1.32, 3.15], [9.81, 3.19, 7.48], [10.06, 8.05, 10.0], [1.0, 10.69, 9.38], [10.9, 0.34, 5.91], [7.52, 6.44, 2.15], [2.95, 4.53, 2.81], [8.1, 2.59, 1.0], [3.0, 7.97, 8.81], [4.68, 5.2, 8.14], [10.96, 2.51, 10.61], [10.64, 5.1, 1.56], [3.0, 10.42, 6.14], [5.6, 1.54, 3.23], [7.6, 0.09, 6.21], [7.24, 10.45, 1.09], [4.8, 2.3, 5.92]], "O": [[5.14, 10.69, 2.23], [8.56, 4.8, 1.15], [5.32, 6.62, 2.84], [8.38, 9.32, 10.39], [0.49, 0.62, 3.78], [1.5, 0.54, 7.24], [3.74, 0.83, 4.69], [9.04, 7.51, 5.95], [10.48, 2.39, 5.67], [1.74, 3.22, 3.8], [1.58, 6.13, 2.46], [4.84, 7.01, 9.36], [3.61, 3.72, 6.76], [8.59, 6.66, 9.27], [7.41, 1.29, 2.41], [1.99, 0.32, 1.42], [6.71, 9.41, 4.87], [6.39, 3.53, 0.17], [10.3, 0.53, 10.4], [2.47, 6.83, 10.59], [7.06, 8.62, 2.32], [4.45, 1.17, 10.49], [10.17, 2.53, 1.6], [4.15, 9.27, 7.47], [1.25, 9.17, 5.8], [6.95, 10.81, 8.14], [2.81, 6.14, 7.72], [5.62, 9.64, 10.62], [3.6, 3.88, 9.48], [1.09, 8.78, 2.82], [6.62, 6.59, 0.28], [6.68, 4.73, 8.34], [3.99, 4.79, 1.09], [6.53, 1.51, 5.22], [0.62, 7.25, 8.66], [7.45, 5.54, 4.12], [9.21, 1.07, 7.52], [7.65, 0.99, 10.66], [9.05, 4.84, 6.47], [9.15, 10.16, 2.28], [0.95, 3.92, 7.77], [9.35, 3.46, 9.52], [3.85, 8.67, 4.78], [0.54, 6.38, 5.46], [10.29, 9.63, 8.37], [3.98, 2.36, 2.04], [9.27, 7.28, 3.26], [3.28, 5.75, 4.59], [0.62, 9.26, 0.08], [5.62, 6.2, 6.27], [5.01, 3.56, 4.16], [6.95, 8.16, 7.66], [4.14, 1.07, 7.48], [1.66, 1.66, 9.8], [3.57, 8.37, 1.46], [10.19, 4.6, 3.51], [9.26, 10.22, 5.28], [2.93, 9.89, 9.65], [0.91, 4.31, 0.08], [10.65, 6.91, 0.63]], "Sn": [[8.49, 9.05, 3.81], [4.46, 3.04, 0.15], [9.48, 5.9, 4.79], [5.44, 5.45, 4.46], [1.48, 7.71, 1.15], [8.71, 0.05, 9.23]]}}, "density": {"method": "The volume that VASP's r²SCAN+rVV10 gave after the learned potential's quench.", "known_error": "It was 4% from the measured density (root mean square) in 45 oxide glasses and dense films.", "g_per_cm3": 6.7}, "thermal_conductivity": {"method": "Calculated by the harmonic theory of Allen and Feldman, in r²SCAN+rVV10 without spin, by our plane-wave PAW DFT code. That relaxed the cell's atoms again at its volume, to 0.003 eV/Å, and found its force constants by perturbation theory, at 500 eV and Γ. They were interpolated to 4×4×4 wavevectors, with the long-ranged forces of the Born charges. A mode's diffusivity sums its couplings to the others by the heat flux, and we gave that sum's delta function a Gaussian's standard deviation of 1 meV, which is four spacings of the lower half of the modes. The modes have Bose–Einstein statistics, and the structure is frozen at every temperature. Anharmonicity, the long free paths of sound waves, any electrons' heat and a film's interfaces are left out.", "known_error": "It usually reads low, and it failed its check on films. For about 55 bulk oxide glasses at room temperature, it gave a median 0.8 of the measured value, and 0.65 to 1.1 for eight in ten. About a quarter of those were measured as diffusivities, which we multiplied by our own heat capacities. For 19 oxide and nitride films the median was 0.8 too, but that range was 0.5 to 1.6, and it predicted the changes between one laboratory's films no better than assuming none. In–Zn and In–Ga–Zn oxides read 0.45 to 0.75, and no oxide of Hf or Zr could be checked. Other temperatures are nearly unchecked, and the cold values can be much lower still, as Si₃N₄'s was at 100 K.", "at_300_k_w_per_m_k": 0.77, "along_x_y_and_z_at_300_k_w_per_m_k": [0.746, 0.757, 0.806], "by_temperature_w_per_m_k": {"100 K": 0.436, "150 K": 0.572, "200 K": 0.664, "250 K": 0.727, "300 K": 0.77, "400 K": 0.821, "500 K": 0.849, "600 K": 0.865}}, "dielectric_response": {"method": "Perturbation theory in r²SCAN+rVV10 by our DFT code, on a shifted 2×2×2 mesh, with the ions' part from the harmonic modes at Γ. One soft mode can dominate that part in a cell.", "known_error": "These weren't themselves checked against measurements. In 356 oxide cells both constants were a median 2% above those of a method in VASP, whose static constant erred by about 25% against measured oxides. That one was 1.6 to 1.8 times too high for five of nine films with much La or Zr, and only 0.4 to 0.6 of the four highest measured constants, those of Nb₂O₅, SrTa₂O₆, LaLuO₃ and a bismuth borate.", "electronic_dielectric_constant": 4.42, "static_dielectric_constant": 14.8, "mean_born_charges_e": {"In": 3.26, "O": -2.13, "Sn": 3.98}}, "notes_on_the_results": {"remarks": ["3 of the 6 melts showed Bragg peaks at first, and ended amorphous only when cooled again, faster.", "2 of the 6 melts ended with crystallites or stacked layers, and are left out."]}, "run_times": ["r²SCAN+rVV10 relaxation, perturbation theory with a field and Allen–Feldman sums in our DFT code (98 atoms): 784 s on 16 vCPUs (AMD EPYC)."]}